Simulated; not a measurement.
{"formula": "CaLa3Mn4O12", "space_group": "Pm", "property": "orbital make-up of the electronic states", "method": {"name": "r²SCAN+U (U = 1.7 eV on Mn), with Löwdin's projections of the states", "program": "our DFT code", "known_error": "In our tests on eleven compounds of Cr to Ni, VASP's U, which acts on other orbitals than our DFT code's, gave the d states 1 to 9 points more of the valence edge, in one made the lowest empty state another band's, and moved the d states' centre up by up to 0.4 eV and the anion's p down by up to 0.6 in the five where those were compared, while another choice of orbitals often changes a share by 10 to 60% of itself."}, "notes": ["Our DFT code projects the states on free atoms' orbitals, made orthogonal by Löwdin's method, and our own script averages over energy, so counts and shares are approximate.", "A shell's centre is the mean energy of the middle 80% of its filled states, over all its element's atoms, and its marks are the means around their 10% and 90% points. Its count includes its share of the bonds, so a formally empty shell has one too.", "What a shell has below the lowest energy that is counted, as in the 2s bands of N, O and F, is left out, so its count can be short.", "Energies are from the Fermi level, and states are counted down to −12 eV. A shell may have gaps between its marks, so its centre is a mean and needn't be a level. Weight in a distant band can pull a mark far out, and the centre too.", "The U lowers the filled states of the shell that it acts on and raises the empty ones, so these figures depend on its size.", "Densities of states are of both spins, and are converged to about 5%, except beside narrow peaks and in dips. Those at the Fermi level are averaged over about 0.1 eV, so beside a steep edge they take in its tail.", "The rest of the states lies in shells that aren't named, such as most elements' outer s, or in no orbital, as between the atoms. Most metals' empty p shells aren't projected on, so their neighbours' counts and shares take in part of that weight.", "The empty d shell of Ca is projected on for the shares, and not for the counts.", "The d shells of Ca and La are wide enough to take in part of the neighbours' states, so their weight in the filled states and at the Fermi level can be too high.", "The f shell of La is empty in the free atom, so its count is mixed in from other states, and its weight in the filled states and at the Fermi level depends much on the projection.", "The remaining notes are on the crystal's structure and ground state.", "r²SCAN+U can choose the wrong magnetic order, or give one to a crystal that really has none."], "caution": "The crystal's structure or ground state is in some doubt; see the notes after the results.", "values": {"filled_shells": {"La 5d": {"electrons_per_atom": 1.1, "centre_eV": -4.34, "lower_mark_eV": -6.3, "upper_mark_eV": -2.5}, "La 4f": {"electrons_per_atom": 0.2, "centre_eV": -3.38, "lower_mark_eV": -5.7, "upper_mark_eV": -2.2}, "Mn 3d": {"electrons_per_atom": 4.9, "centre_eV": -4.52, "lower_mark_eV": -6.5, "upper_mark_eV": -1.6}, "O 2p": {"electrons_per_atom": 5.0, "centre_eV": -3.93, "lower_mark_eV": -6.2, "upper_mark_eV": -2.2}}, "states_at_the_fermi_level_per_eV_per_atom": 0.088, "mean_states_per_eV_per_atom_in_ranges_from_the_fermi_level": {"−1.5 to 0 eV": 0.1, "−0.3 to 0 eV": 0.098, "0 to 0.3 eV": 0.098, "0 to 1.5 eV": 0.1}, "shares_at_the_fermi_level_percent": {"Mn 3d": 51, "O 2p": 40, "La 5d": 1, "the rest": 7}, "states_at_the_fermi_level_per_eV_per_atom_of_its_element": {"Ca 3d": 0.004, "La 5d": 0.006, "La 4f": 0.003, "Mn 3d": 0.23, "O 2p": 0.059}}, "structure": {"cell": {"a": 5.491, "b": 7.761, "c": 5.483, "beta": 89.89}, "sites": [["Ca", "1a", -0.0019, 0, -0.0123], ["La", "1a", 0.4842, 0, 0.4804], ["La", "1b", 0.4931, 0.5, 0.4339], ["La", "1b", 0.9851, 0.5, 0.9352], ["Mn", "2c", 0.4895, 0.2459, 0.9568], ["Mn", "2c", 0.9891, 0.2464, 0.457], ["O", "1a", 0.564, 0, 0.9517], ["O", "1a", 0.9252, 0, 0.434], ["O", "1b", 0.0503, 0.5, 0.4701], ["O", "1b", 0.4261, 0.5, 0.9573], ["O", "2c", 0.2122, 0.211, 0.7352], ["O", "2c", 0.2677, 0.2208, 0.2354], ["O", "2c", 0.7114, 0.2829, 0.6787], ["O", "2c", 0.7615, 0.2891, 0.183]], "relaxed_in": "r²SCAN+U (U = 1.7 eV on Mn)", "starting_structure": "a calculated one from the Alexandria database"}, "ground_state": {"method": "r²SCAN+U", "program": "our DFT code", "energy_above_hull_meV_per_atom": 0, "magnetic_order": "ferromagnetic", "kind_of_order_is_decided_in_this_method": false}, "notes_on_the_results": {"notes": ["Within 1.5 eV of the Fermi level the density of states, per eV and atom and averaged over about 0.1 eV, is highest (0.15) at −0.55 eV. Unaveraged, it is under 0.002, as in a gap or a very light band, from about −1.73 to −1.43 eV.", "The remaining notes are on the crystal's structure and ground state.", "The electrons with a U may settle in several states, and this is the lowest that a search found in this cell.", "The ground state's Fermi level lies about 1.4 eV above a gap of about 0.3 eV, with 3 electrons between them for every 20 atoms.", "The crystal comes out as a metal with its U, which suits insulators: a U favours moments, and an order of charges or orbitals that would open a gap can be missed."]}, "run_times": {"this_property": ["Our DFT code, r²SCAN+U single point with density of states, 2 runs (20 atoms, 245 k-points, 1,296-point k-mesh for the density of states, spin-polarised): 6.3 to 6.7 min each on 16 vCPUs (AMD EPYC).", "Of these, the runs added for the analysis of the shells (methods run: r²SCAN+U) used 1.7 vCPU-hours.", "Of these, the runs added for the analysis of the Fermi level (methods run: r²SCAN+U) used 1.8 vCPU-hours.", "A calculation may also rest on runs that weren't added for it."]}}